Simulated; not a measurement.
{"formula": "PtCu2Au3", "space_group": "C2/m", "property": "Mössbauer parameters", "of": {"nucleus": "197Au"}, "method": {"name": "r²SCAN", "program": "dft", "known_error": "Those of linear gold(I) were 11 to 38% too small, and those of square-planar gold(III) up to 1.9 mm/s off, most of all where the measured one is near zero."}, "notes": ["Spin–orbit coupling is left out, which can move the gradients at and beside Pt and Au. In our tests it moved some heavy elements' by next to nothing, and Bi's in Bi₂Se₃ by over half.", "Where the asymmetry is near 1, the signs and Vzz's axis say little."], "caution": "The crystal's structure or ground state is in some doubt; see the notes after the results.", "structure": {"cell": {"a": 12.092, "b": 3.982, "c": 8.548, "beta": 117.19}, "sites": [["Pt", "4i", 0.1235, 0, 0.1005], ["Cu", "4i", 0.2221, 0, 0.8911], ["Cu", "4i", 0.4578, 0, 0.114], ["Au", "4i", 0.0313, 0, 0.3511], ["Au", "4i", 0.2963, 0, 0.6372], ["Au", "4i", 0.3711, 0, 0.3553]], "relaxed_in": "r²SCAN", "starting_structure": "a calculated one from the Alexandria database"}, "values": {"sites": {"Au1": {"isomer_shift_mm_per_s": null, "quadrupole_splitting_mm_per_s": 0.57, "Vzz_1e21_V_per_m2": 4.66, "asymmetry": 0.99}, "Au2": {"isomer_shift_mm_per_s": null, "quadrupole_splitting_mm_per_s": 0.59, "Vzz_1e21_V_per_m2": 5.0, "asymmetry": 0.84, "Vzz_axis": "at 55° to its shortest bond (to Cu)"}, "Au3": {"isomer_shift_mm_per_s": null, "quadrupole_splitting_mm_per_s": -0.88, "Vzz_1e21_V_per_m2": -8.1, "asymmetry": 0.4, "Vzz_axis": "at 72° to its shortest bond (to Cu)"}}}, "ground_state": {"method": "r²SCAN", "program": "dft", "energy_above_hull_meV_per_atom": 38, "magnetic_order": "none"}, "notes_on_the_results": {"notes": ["The parameters are for atoms at rest. Velocities are for the γ ray of 77.3 keV. The splitting has the sign of eQVzz, for the ground level's tabulated quadrupole moment Q of +547 mb (Stone, IAEA, INDC(NDS)-0833, 2021). A site's number counts its element's sites in the structure's order.", "At Au1 the isomer shift comes out as +0.07 mm/s.", "At Au1 the asymmetry is so near 1 that the quadrupole splitting and Vzz have no sign.", "At Au2 the isomer shift comes out as −0.05 mm/s.", "At Au3 the isomer shift comes out as +0.28 mm/s.", "By Löwdin's projections in the DFT code, Au1's d orbitals hold 9.76 electrons, and dxy + dx²−y² − (dxz + dyz)/2 − dz² is +0.01, with z along the axis of Vzz; Au2's d orbitals hold 9.75 electrons, and dxy + dx²−y² − (dxz + dyz)/2 − dz² is −0.01, with z along the axis of Vzz; Au3's d orbitals hold 9.76 electrons, and dxy + dx²−y² − (dxz + dyz)/2 − dz² is +0.02, with z along the axis of Vzz. These counts move charge from anions to cations, so they compare only between sites with like neighbours, and to about 0.03 electron. A positive imbalance makes Vzz more positive, but uneven p orbitals, which aren't counted, often outweigh it.", "The isomer shift is against a source in Pt, from the density at the nucleus by a straight line that is fitted to the measured shifts of 12 sites. It misses those by nearly a fifth of their range, so the shift isn't given as a value.", "The remaining notes are on the crystal's structure and ground state.", "The crystal's relaxation moved far from the starting structure.", "The crystal's relaxation began in space group P-1 with 12 atoms in the primitive cell, and ended within 0.03 Å of the higher symmetry of space group C2/m."]}, "run_times": {"this_property": ["r²SCAN single point with electric field gradients (12 atoms, 1,040 k-points): 2.8 min on 16 vCPUs (Intel Xeon).", "r²SCAN single point with electric field gradients on a coarser k-mesh as a check (12 atoms, 528 k-points): 37 s on 16 vCPUs (Intel Xeon).", "r²SCAN single point (12 atoms, 528 k-points): 77 s on 16 vCPUs (Intel Xeon).", "Together these used 75 vCPU-minutes."]}}